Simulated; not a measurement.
{"formula": "TlBa2AcF8", "space_group": "I-4m2", "property": "relaxed structure and formation energy", "method": {"name": "r²SCAN", "program": "our DFT code", "known_error": "On oxides and halides in our tests, it missed measured formation enthalpies by 0.07 eV per atom and volumes by 1% on average."}, "notes": ["A learned potential took the relaxation's first steps, and DFT finished it. No distortion of lower symmetry was looked for, except any that an order of spins or orbitals brings, so the crystal may be unstable against one.", "The values with spin–orbit coupling rest on a further run, with no atom moved. All the others leave it out. In our tests on six compounds, our DFT code and VASP differed by 0.01 eV per atom on average in the coupling's effect on the formation energy.", "The hull is built from a list of measured and predicted phases of these elements, in the same method. Most of those were relaxed by a learned potential and then loosely by DFT, which in a few left the potential's cell as it was.", "Without spin–orbit coupling, which lowers free atoms of Tl, Pb, Bi and Po, the cohesive energy is too high.", "A label such as Ba1 counts that element's sites, in the structure's order.", "Our list of phases has no other structure of this formula, so none was compared.", "Actinium has no stable isotope, so this crystal is radioactive.", "Without spin–orbit coupling, the gap in r²SCAN of a halide of Tl or Pb is typically about 10% too narrow.", "With spin–orbit coupling a gap in r²SCAN is usually too narrow, so it needn't be nearer the real one than the gap without."], "values": {"formation_energy_eV_per_atom": -3.905, "energy_above_hull_meV_per_atom": 26, "cohesive_energy_eV_per_atom": 5.3, "band_gap_eV": 5.45, "gap_is_direct": false, "least_direct_gap_eV": 5.61, "density_g_per_cm3": 6.03, "volume_Å3_per_atom": 19.68, "magnetic_order": "none", "formation_energy_with_spin_orbit_eV_per_atom": -3.887, "band_gap_with_spin_orbit_eV": 5.22, "least_direct_gap_with_spin_orbit_eV": 5.33, "dimensions_of_bonding": 3, "is_polar": false, "nearest_neighbours_Å": {"Ac–F": 2.53, "Ba–F": 2.68, "Tl–F": 2.82}, "neighbours": {"Tl": "8 F at 2.82 Å [TlF₈ cube]", "Ba1": "8 F at 2.68 Å [BaF₈ cube]", "Ba2": "8 F at 2.68 Å [BaF₈ cube]", "Ac": "8 F at 2.53 Å [AcF₈ cube]", "F": "1 Ac at 2.53 Å, 2 Ba at 2.68 Å and 1 Tl at 2.82 Å"}, "lowest_mixture_of_other_formulas": [{"formula": "BaF2", "space_group": "Fm-3m", "share_of_atoms": 0.5, "formation_energy_eV_per_atom": -4.183, "structure_is_from": "the Materials Project"}, {"formula": "AcF3", "space_group": "P6_3cm", "share_of_atoms": 0.333, "formation_energy_eV_per_atom": -4.577, "structure_is_by_analogy": true}, {"formula": "TlF", "space_group": "Pbcm", "share_of_atoms": 0.167, "formation_energy_eV_per_atom": -1.882, "structure_is_from": "the Materials Project"}], "energy_above_that_mixture_meV_per_atom": 26}, "structure": {"cell": {"a": 6.158, "c": 12.453}, "sites": [["Tl", "2a", 0, 0, 0], ["Ba", "2b", 0, 0, 0.5], ["Ba", "2c", 0, 0.5, 0.25], ["Ac", "2d", 0, 0.5, 0.75], ["F", "16j", 0.2293, 0.2504, 0.6351]], "relaxed_in": "r²SCAN", "before_relaxation": {"source": "a calculated one from the Alexandria database", "space_group": "I-4m2", "cell": {"a": 6.227, "c": 12.598}, "sites": [["Tl", "2a", 0, 0, 0], ["Ba", "2b", 0, 0, 0.5], ["Ba", "2c", 0, 0.5, 0.25], ["Ac", "2d", 0, 0.5, 0.75], ["F", "16j", 0.228, 0.2518, 0.6356]]}}, "notes_on_the_results": {"notes": ["Through its 8 F, Tl shares edges with 8 Ba and 4 Ac. Through its 8 F, each Ba shares edges with 4 Tl, 4 Ba and 4 Ac. Through its 8 F, Ac shares edges with 4 Tl and 8 Ba.", "The formation energy is relative to hcp Tl, bcc Ba, fcc Ac and F₂ molecules.", "No moments survive from a start with parallel spins.", "The band gap is indirect, from the zone-boundary point k = (0.5, 0.5, 0.5) to a point near k = (0.46, 0, 0.09). The least direct gap lies at the zone-boundary point k = (0.5, 0.5, 0). Here k is in the reciprocal axes of the conventional cell."]}, "run_times": {"relaxation_and_ground_state": ["The learned potential PET-MAD, first guess at the structure, which DFT may not use (12 atoms): 11 s on 4 vCPUs (AMD EPYC).", "Our DFT code, r²SCAN single point, 2 runs (12 atoms): 14 s (32 k-points) and 46 s (36 k-points, spin-polarised) on 4 vCPUs (Intel Xeon).", "Our DFT code, r²SCAN relaxation (12 atoms, 36 k-points, 8 steps): 96 s on 4 vCPUs (Intel Xeon).", "Our DFT code, r²SCAN relaxation (12 atoms, 144 k-points, 2 steps): 13 s on 16 vCPUs (Intel Xeon).", "Our DFT code, r²SCAN single point with band energies, 3 runs (12 atoms, 36 k-points): from 26 s (bands at 21 k-points) to 48 s (bands at 50 k-points) on 4 vCPUs (Intel Xeon), summing to 1.9 min.", "Our DFT code, r²SCAN+SOC single point with band energies, 2 runs (12 atoms, 32 k-points): 27 s (bands at 11 k-points) and 2.8 min (with a search for the band edges over many further k-points) on 16 vCPUs (Intel Xeon).", "Together these used 74 vCPU-minutes."]}}